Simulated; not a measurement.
{"material": "amorphous In₂O₃", "defect": "interstitial O", "method": "These results are calculated by density functional theory, in the hybrid HSE06 unless a key names another functional. The film is modelled by 6 periodic cells, with no surface, which were chosen from 8 for a low energy and a wide gap. First the learned potential PET-MAD-S 1.6 quenched them from the melt at about 60 K/ps, with springs to keep hot anions from pairing. r²SCAN then aged each by keeping whichever of over 100 local disturbances lowered it, and r²SCAN+rVV10 relaxed it to zero stress. Plain r²SCAN then relaxed its atoms once more. Each site is a random hollow of a cell. The film only relaxes about the defect, and isn't melted or annealed with it. The search can move the defect by a bond or more, and to another place at each charge. Our plane-wave PAW DFT code relaxed each charge at fixed volume and spin, first in r²SCAN (500 eV) from distorted starts and from the neighbouring charges' structures, and then in HSE06 (450 eV) from the best of those, at the k-point (¼, ¼, ¼), with Γ too for the band edges. Spin–orbit coupling and zero-point motion are left out. Charged cells have Kumagai and Oba's correction, and vertical levels that of Gake et al., both in our own code, with the film's dielectric constants from perturbation theory in r²SCAN, at Γ in one to three of its cells.", "known_error": "In our tests, mostly on vacancies, H and main-group guests in oxides and nitrides, a site's thermodynamic level in HSE06 moved by 0.05 eV in VASP at the same structures (root mean square), by 0.2 in a cell four times as large, and by 0.2 with 60% more starts, which moved a mean of six sites by 0.1. Most hardly moved, and a few by 1 eV or more. Those starts moved HSE06's vertical levels by 0.4 eV, and formation energies in both HSE06 and r²SCAN by 0.2, apart from two sites in Si₃N₄. Where we compared them, HSE06's gaps of such cells lay from about 1.5 eV under measured ones (SiO₂ and AlN) to about 1 over (Nb₂O₅), so whether a level near an edge is in a real film's gap isn't settled.", "check_against_measurements": "In HSE06, eleven vertical levels in amorphous oxides were 0.9 eV from measured absorption, photoemission and detrapping energies (root mean square), which misses our bar of 0.6, though an absorption also has the attraction that these leave out. The error in a change was 1.2 eV, against 2.1 for predicting none. HSE06's thermodynamic levels in two silicate glasses failed against redox potentials in melts: under 80% of pairs were in order, and changes were worse than predicting none. A melt compensates each charge and these cells don't, and the errors follow the defect's charge, by about 1 eV for each unit.", "definitions": "A level is the Fermi level at which two relaxed charges are equal in energy, whatever barrier lies between them. A vertical level keeps the atoms of its first charge, and has no attraction between electron and hole. Each method's edges are its own highest filled and lowest empty levels of the same cell with nothing added. They can be tail states, and they and the film's own traps can lie on the miscoordinated atoms that a fast quench leaves. U is the level at which a charge gains an electron less that at which it loses one. It is given only at sites where every carrier is on or beside the defect, so its mean needn't be the difference of the mean levels. A carrier counts as spread if under about half of it lies in a sphere of 15 atoms' volume. So small a cell can't hold a shallow, hydrogen-like state. A state with no unpaired electron is spin-restricted. Each method has its own state of each charge, which is the lowest that it found, except that one with a spread carrier has to be 0.7 eV lower to count, and one with a carrier trapped elsewhere 0.5 eV. Charges that weren't tried can be lower, as the film itself can trap further carriers. A bond is any contact within 0.45 Å of the covalent radii's sum that no third atom bridges at over 80°. Formation energies have the Fermi level at the method's own valence edge, and exchange atoms with O₂ molecules. They leave out what the glass itself gained, where undoing the defect shows a gain. An atom's spin or share is that in its Voronoi cell.", "charges_tried": ["+1", "0", "−1", "−2"], "site": "2 of 6", "place_angstrom": [9.74, 3.74, 6.86], "the_host_cells_atoms_by_number_of_bonds_in_r2scan": {"In": {"5": 19, "6": 22, "7": 1}, "O": {"3": 18, "4": 45}}, "structure_before_relaxing_made_from_the_r2scan_host": {"lattice_angstrom": [[11.011, 0.068, -0.165], [0.068, 11.144, -0.133], [-0.165, -0.133, 11.095]], "positions_angstrom": {"In1": [7.03, -0.02, 6.07], "In2": [4.35, 1.04, 2.38], "In3": [1.5, 3.74, 6.11], "In4": [4.07, 0.59, 5.66], "In5": [9.76, 1.9, 5.85], "In6": [2.06, 3.99, 1.46], "In7": [8.96, 6.76, 9.19], "In8": [4.43, 3.68, 4.16], "In9": [1.28, 1.37, 3.25], "In10": [10.32, 9.56, 10.02], "In11": [4.22, 0.92, 9.65], "In12": [7.34, 2.62, 3.41], "In13": [8.69, 1.76, 9.04], "In14": [-0.02, 4.13, 9.11], "In15": [7.25, 8.34, 1.1], "In16": [4.7, 8.83, 3.57], "In17": [3.18, 4.11, 9.5], "In18": [10.09, 4.4, 3.82], "In19": [7.63, 0.73, 0.72], "In20": [4.25, 5.98, 6.35], "In21": [1.49, 9.85, 4.96], "In22": [9.9, 9.94, 6.85], "In23": [6.92, 6.03, 3.45], "In24": [5.56, 6.45, 9.33], "In25": [1.92, 6.56, 4.07], "In26": [0.68, 6.75, 7.15], "In27": [6.13, 3.58, 0.26], "In28": [6.62, 7.95, 6.31], "In29": [1.81, 6.92, 10.54], "In30": [9.26, 10.92, 3.19], "In31": [5.74, 3.12, 7.5], "In32": [9.79, 3.22, 0.81], "In33": [9.64, 7.81, 4.27], "In34": [10.13, 6.5, 1.19], "In35": [7.06, 9.64, 9.37], "In36": [8.12, 4.97, 6.66], "In37": [1.24, 9.05, 1.87], "In38": [1.43, 0.95, 7.62], "In39": [1.14, 0.89, 10.77], "In40": [4.53, 5.98, 1.22], "In41": [3.15, 8.77, 7.74], "In42": [4.33, 9.76, 0.11], "O43": [5.11, 10.19, 2.05], "O44": [9.52, 5.24, 10.54], "O45": [8.65, 11.01, 9.92], "O46": [2.85, 0.16, 3.95], "O47": [2.54, 7.28, 6.13], "O48": [4.61, 4.86, 8.09], "O49": [2.59, 8.57, 3.64], "O50": [8.52, 7.2, 2.42], "O51": [8.08, 10.14, 1.71], "O52": [0.18, 7.49, 3.02], "O53": [2.35, 1.99, 9.32], "O54": [7.79, 3.33, 7.94], "O55": [5.53, 1.05, 7.16], "O56": [5.88, -0.08, 10.57], "O57": [8.72, 9.61, 4.87], "O58": [3.71, 6.19, 10.29], "O59": [3.35, 0.65, 0.51], "O60": [6.16, 1.99, 1.69], "O61": [5.39, 7.1, 4.83], "O62": [9.91, 8.45, 8.28], "O63": [7.83, 2.53, 10.87], "O64": [9.98, 5.62, 7.68], "O65": [8.27, 4.38, 2.69], "O66": [6.4, 5.63, 0.02], "O67": [8.12, 6.62, 5.2], "O68": [0.27, 2.66, 4.56], "O69": [1.69, 4.87, 7.91], "O70": [3.0, 2.7, 2.93], "O71": [0.55, 10.55, 0.57], "O72": [0.06, 2.7, 7.42], "O73": [5.48, 9.96, 5.2], "O74": [7.41, 9.51, 7.35], "O75": [1.59, 7.82, 8.71], "O76": [5.72, 7.46, 2.23], "O77": [2.99, 4.85, 5.04], "O78": [5.36, 1.8, 4.26], "O79": [8.74, 3.63, 5.21], "O80": [0.32, 10.54, 3.27], "O81": [2.81, 2.13, 6.41], "O82": [2.68, 5.85, 2.25], "O83": [4.92, 7.66, 7.63], "O84": [0.08, 0.13, 6.09], "O85": [0.31, 5.56, 5.18], "O86": [8.73, 0.65, 7.25], "O87": [5.87, 4.4, 5.75], "O88": [5.76, 8.32, 10.48], "O89": [10.94, 4.69, 1.92], "O90": [8.12, 1.07, 4.62], "O91": [10.43, 2.46, 10.0], "O92": [9.04, 1.66, 2.17], "O93": [0.21, 7.83, 0.25], "O94": [3.97, 3.93, 0.47], "O95": [3.68, 10.12, 9.2], "O96": [0.08, 8.41, 5.86], "O97": [0.82, 2.22, 1.38], "O98": [8.41, 8.28, 10.51], "O99": [1.36, 4.76, 10.62], "O100": [7.26, 6.47, 7.96], "O101": [0.39, 10.95, 8.88], "O102": [2.91, 8.42, 0.78], "O103": [5.14, 2.74, 9.5], "O104": [5.55, 4.65, 2.72], "O105": [2.72, 10.44, 6.56], "O106": [9.74, 3.74, 6.86]}}, "gap_in_hse06_ev": 2.09, "gap_in_r2scan_ev": 1.08, "levels": [{"charges": "+1/0", "above_valence_edge_in_hse06_ev": 0.78, "below_conduction_edge_in_hse06_ev": 1.31, "above_valence_edge_in_r2scan_ev": 0.02}, {"charges": "0/−1", "above_valence_edge_in_hse06_ev": 2.97, "below_conduction_edge_in_hse06_ev": -0.88, "above_valence_edge_in_r2scan_ev": 1.98, "notes_on_hse06": ["Here it lies above the conduction edge, so charge −1 is at best metastable."]}, {"charges": "−1/−2", "above_valence_edge_in_hse06_ev": 1.46, "below_conduction_edge_in_hse06_ev": 0.63, "above_valence_edge_in_r2scan_ev": 0.6, "notes_on_hse06": ["Here neither charge is the lowest anywhere in the gap."]}, {"charges": "0/−2", "above_valence_edge_in_hse06_ev": 2.22, "below_conduction_edge_in_hse06_ev": -0.12, "above_valence_edge_in_r2scan_ev": 1.29, "notes_on_hse06": ["Here it lies above the conduction edge, so charge −2 is at best metastable."]}], "vertical_levels": [{"from_charge": "+1", "to_charge": "0", "above_valence_edge_in_hse06_ev": 2.63, "below_conduction_edge_in_hse06_ev": -0.54, "notes_on_hse06": ["Here it lies within the conduction band."]}, {"from_charge": "−1", "to_charge": "0", "above_valence_edge_in_hse06_ev": -0.01, "below_conduction_edge_in_hse06_ev": 2.1, "notes_on_hse06": ["Here it lies within the valence band."]}], "u_by_charge_in_hse06_ev": {"0": 2.18, "−1": -1.5}, "states_in_hse06": [{"charge": "+1", "unpaired_electrons": 1, "carriers": "on or beside the defect", "lowest_of_the_charges_tried_at_fermi_levels": "below 0.78 eV", "formation_energy_in_hse06_ev": -0.12, "formation_energy_in_r2scan_ev": 0.56, "correction_included_in_hse06_ev": 0.14, "bonds_of_the_added_O": "In at 2.02, In at 2.04, In at 2.06 Å", "O_atoms_that_moved_over_1.2_angstrom_and_may_have_moved_the_defect": 2, "new_bonds_between_anions": ["O79–O87 at 1.29 Å"], "atoms_with_most_spin": [{"atom": "O79", "spin": 0.5, "from_the_added_atom_angstrom": 2.7, "bonds": "O at 1.29, In at 2.31, In at 2.40 Å"}, {"atom": "O87", "spin": 0.44, "from_the_added_atom_angstrom": 3.2, "bonds": "O at 1.29, In at 2.25, In at 2.38 Å"}], "other_minima": [{"uncorrected_energy_over_this_in_hse06_ev": 0.15, "unpaired_electrons": 1}], "unpaired_electrons_tried_in_either_method": [1, 3], "starts": {"HSE06": 2, "r²SCAN": 28}, "largest_force_ev_per_angstrom": 0.042, "relaxed_positions_of_atoms_that_moved_over_0.15_angstrom": {"In7": [9.07, 6.8, 9.37], "In8": [4.23, 3.71, 3.78], "In12": [7.25, 2.59, 3.29], "In14": [0.18, 4.02, 9.03], "In20": [4.14, 6.06, 6.42], "In28": [6.71, 7.85, 6.41], "In31": [5.86, 2.99, 7.66], "In36": [8.44, 5.06, 6.86], "O44": [9.38, 5.26, 10.75], "O48": [4.82, 4.82, 7.95], "O64": [10.18, 5.69, 7.9], "O65": [8.28, 4.38, 2.86], "O67": [8.24, 6.72, 5.29], "O69": [1.88, 4.85, 7.86], "O70": [2.88, 2.62, 2.74], "O78": [5.22, 1.83, 4.1], "O79": [6.58, 4.83, 5.51], "O82": [2.79, 5.68, 2.38], "O85": [0.44, 5.49, 5.22], "O87": [5.81, 3.79, 5.56], "O100": [7.4, 6.5, 8.08], "O106": [9.0, 3.74, 5.43]}}, {"charge": "0", "unpaired_electrons": 0, "carriers": "on or beside the defect", "lowest_of_the_charges_tried_at_fermi_levels": "above 0.78 eV", "formation_energy_in_hse06_ev": 0.67, "formation_energy_in_r2scan_ev": 0.58, "bonds_of_the_added_O": "In at 2.02, In at 2.04, In at 2.05 Å", "O_atoms_that_moved_over_1.2_angstrom_and_may_have_moved_the_defect": 2, "new_bonds_between_anions": ["O79–O87 at 1.44 Å"], "other_minima": [{"uncorrected_energy_over_this_in_hse06_ev": 0.12, "unpaired_electrons": 0}], "unpaired_electrons_tried_in_either_method": [0, 2], "starts": {"HSE06": 3, "r²SCAN": 29}, "largest_force_ev_per_angstrom": 0.022, "relaxed_positions_of_atoms_that_moved_over_0.15_angstrom": {"In7": [9.06, 6.82, 9.32], "In8": [4.3, 3.6, 3.96], "In36": [8.29, 5.08, 6.79], "O44": [9.45, 5.28, 10.67], "O48": [4.73, 4.8, 7.96], "O64": [10.1, 5.7, 7.82], "O65": [8.21, 4.42, 2.92], "O67": [8.21, 6.78, 5.3], "O70": [2.9, 2.64, 2.79], "O78": [5.2, 1.68, 4.12], "O79": [6.33, 5.0, 5.64], "O87": [6.01, 3.61, 5.44], "O100": [7.36, 6.54, 8.08], "O106": [8.98, 3.74, 5.43]}}, {"charge": "−1", "unpaired_electrons": 1, "carriers": "on or beside the defect", "formation_energy_in_hse06_ev": 3.64, "formation_energy_in_r2scan_ev": 2.56, "correction_included_in_hse06_ev": 0.06, "bonds_of_the_added_O": "In at 2.02, In at 2.02, In at 2.03 Å", "O_atoms_that_moved_over_1.2_angstrom_and_may_have_moved_the_defect": 2, "atoms_with_most_spin": [{"atom": "O79", "spin": 0.63, "from_the_added_atom_angstrom": 2.5, "bonds": "In at 2.19, In at 2.23, In at 2.25 Å"}, {"atom": "O87", "spin": 0.33, "from_the_added_atom_angstrom": 4.3, "bonds": "In at 2.08, In at 2.09, In at 2.14 Å"}], "other_minima": [{"uncorrected_energy_over_this_in_hse06_ev": 0.38, "unpaired_electrons": 1}], "unpaired_electrons_tried_in_either_method": [1], "starts": {"HSE06": 2, "r²SCAN": 28}, "largest_force_ev_per_angstrom": 0.015, "relaxed_positions_of_atoms_that_moved_over_0.15_angstrom": {"In1": [7.17, -0.07, 6.03], "In3": [1.63, 3.55, 6.11], "In8": [4.31, 3.71, 3.98], "In11": [4.16, 0.91, 9.81], "In14": [0.09, 4.04, 9.02], "In20": [4.11, 5.92, 6.37], "In22": [10.06, 10.0, 6.94], "In32": [9.68, 3.38, 0.82], "In36": [8.26, 5.03, 6.69], "In38": [1.57, 0.85, 7.67], "O44": [9.4, 5.27, 10.74], "O52": [0.15, 7.7, 2.95], "O55": [5.69, 1.04, 7.03], "O57": [8.83, 9.73, 4.88], "O64": [10.09, 5.67, 7.85], "O65": [8.5, 4.23, 2.62], "O67": [8.13, 6.8, 5.34], "O68": [0.44, 2.65, 4.53], "O69": [1.78, 4.85, 7.78], "O70": [2.98, 2.68, 2.77], "O72": [0.27, 2.58, 7.48], "O77": [2.77, 4.84, 4.91], "O79": [7.11, 4.26, 4.92], "O81": [2.98, 2.05, 6.54], "O85": [0.1, 5.98, 5.01], "O87": [5.22, 4.19, 5.79], "O89": [11.07, 4.8, 1.94], "O90": [8.22, 1.23, 4.65], "O96": [0.16, 8.53, 5.93], "O106": [9.52, 3.88, 5.62]}}, {"charge": "−2", "unpaired_electrons": 0, "formation_energy_in_hse06_ev": 5.1, "formation_energy_in_r2scan_ev": 3.16, "correction_included_in_hse06_ev": 0.15, "bonds_of_the_added_O": "In at 2.08, In at 2.12, In at 2.20 Å", "O_atoms_that_moved_over_1.2_angstrom_and_may_have_moved_the_defect": 2, "other_minima": [{"uncorrected_energy_over_this_in_hse06_ev": 0.34, "unpaired_electrons": 0}], "unpaired_electrons_tried_in_either_method": [0], "starts": {"HSE06": 2, "r²SCAN": 17}, "largest_force_ev_per_angstrom": 0.008, "relaxed_positions_of_atoms_that_moved_over_0.15_angstrom": {"In3": [1.22, 3.88, 6.06], "In4": [3.95, 0.69, 5.57], "In5": [9.51, 1.98, 5.91], "In7": [8.36, 5.84, 9.7], "In8": [4.22, 3.73, 4.23], "In9": [1.14, 1.49, 3.43], "In10": [10.79, 9.19, 9.69], "In11": [4.56, 0.71, 9.14], "In12": [7.19, 2.72, 3.33], "In13": [9.23, 1.0, 9.11], "In15": [7.31, 8.01, 1.36], "In17": [3.35, 3.82, 9.68], "In18": [9.85, 4.57, 3.59], "In19": [7.69, 0.36, 0.71], "In20": [3.91, 5.97, 6.44], "In22": [9.99, 9.97, 6.68], "In23": [6.72, 5.96, 4.06], "In25": [1.66, 6.52, 3.81], "In26": [0.43, 6.9, 7.31], "In27": [6.39, 3.27, 0.1], "In28": [6.48, 7.98, 6.63], "In29": [2.07, 6.84, 10.66], "In31": [5.88, 3.31, 7.47], "In32": [9.81, 2.87, 0.71], "In33": [9.59, 7.7, 4.41], "In35": [7.16, 9.26, 9.41], "In36": [8.29, 4.99, 6.71], "In38": [1.35, 1.02, 7.48], "In39": [1.42, 0.93, 10.86], "In40": [4.84, 5.69, 1.33], "In42": [4.48, 9.79, 0.13], "O44": [9.76, 4.71, 10.79], "O45": [8.84, 10.34, 10.02], "O47": [2.35, 7.36, 6.31], "O48": [4.24, 4.68, 8.07], "O50": [8.54, 6.68, 2.89], "O51": [8.05, 9.84, 1.85], "O52": [0.06, 7.73, 2.95], "O53": [2.51, 1.78, 9.18], "O54": [6.94, 4.92, 8.38], "O55": [5.35, 1.22, 7.12], "O56": [5.99, -0.25, 10.43], "O58": [3.89, 6.0, 10.48], "O60": [6.29, 1.81, 1.62], "O61": [5.27, 7.25, 5.05], "O62": [9.96, 8.36, 7.98], "O63": [7.99, 2.03, 10.54], "O64": [9.76, 5.54, 8.07], "O65": [8.59, 3.79, 2.1], "O66": [6.62, 5.34, -0.01], "O67": [7.97, 6.82, 5.67], "O68": [-0.08, 2.84, 4.58], "O69": [1.37, 5.04, 7.79], "O71": [0.78, 10.45, 0.22], "O73": [5.33, 10.18, 5.06], "O74": [6.78, 9.79, 7.43], "O75": [1.53, 7.93, 8.94], "O76": [5.75, 7.25, 2.47], "O77": [2.66, 4.97, 4.95], "O79": [8.1, 4.28, 4.67], "O81": [2.54, 2.21, 6.12], "O82": [2.94, 5.83, 2.21], "O83": [4.71, 7.5, 7.76], "O84": [0.02, 0.29, 5.85], "O85": [-0.14, 5.79, 5.21], "O86": [8.67, 0.45, 7.21], "O87": [5.45, 4.56, 5.73], "O88": [5.85, 8.19, 10.77], "O89": [11.38, 5.11, 2.28], "O91": [10.71, 2.2, 9.96], "O92": [9.21, 1.16, 1.9], "O93": [0.43, 7.7, 0.24], "O94": [4.17, 3.71, 0.61], "O96": [0.12, 8.52, 5.73], "O98": [8.61, 7.32, 11.14], "O99": [1.56, 4.59, 10.58], "O100": [7.29, 7.38, 8.59], "O101": [0.14, 10.91, 8.53], "O103": [5.25, 2.62, 9.44], "O104": [5.75, 4.46, 2.94], "O106": [8.0, 2.95, 7.03]}}]}